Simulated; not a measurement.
{"formula": "LiPbCeSe3", "space_group": "P2_1/m", "property": "orbital make-up of the electronic states", "method": {"name": "r²SCAN+rVV10, with Löwdin's projections of the states", "program": "our DFT code", "known_error": "In our tests on 61 crystals, our DFT code and VASP agreed within 0.05 eV on a centre and 1 point on a share nine times in ten, but another choice of orbitals often changes a share by 10 to 60% of itself, and typically moves a centre by 0.1 eV, or by 0.3 for an early metal's d and 0.7 for a metal's p."}, "notes": ["Our DFT code projects the states on free atoms' orbitals, made orthogonal by Löwdin's method, and our own script averages over energy, so counts and shares are approximate.", "A shell's centre is the mean energy of the middle 80% of its filled states, over all its element's atoms, and its marks are the means around their 10% and 90% points. Its count includes its share of the bonds, so a formally empty shell has one too.", "Energies are from the valence-band top, and states are counted down to −12 eV, or −17 for Pb 6s, Pb 6p, Ce 5d and Se 4p. A shell may have gaps between its marks, so its centre is a mean and needn't be a level. Weight in a distant band can pull a mark far out, and the centre too.", "The shares of the highest filled and the lowest empty state are means over any states that are degenerate with them. Those within 0.3 eV can differ, since a flatter band nearby can outweigh that state.", "The rest of the states lies in shells that aren't named, such as most elements' outer s, or in no orbital, as between the atoms. Most metals' empty p shells aren't projected on, so their neighbours' counts and shares take in part of that weight.", "The d shell of Ce is wide enough to take in part of the neighbours' states, so its weight in the filled states can be too high.", "These states are calculated without spin–orbit coupling, which would split Ce 4f, Pb 6p and Se 4p.", "The remaining notes are on the crystal's structure and ground state.", "r²SCAN leaves the 4f electron of trivalent Ce at the Fermi level, which can make an insulator a metal. A partly filled 4f shell has several states in r²SCAN, and a calculation can end in one that is up to 0.1 eV per atom above the lowest.", "r²SCAN+rVV10 can choose the wrong magnetic order, or give one to a crystal that really has none."], "caution": "The crystal's structure or ground state is in some doubt; see the notes after the results.", "structure": {"cell": {"a": 8.851, "b": 4.085, "c": 9.038, "beta": 101.18}, "sites": [["Li", "2e", 0.0919, 0.25, 0.0893], ["Pb", "2e", 0.6558, 0.25, 0.6697], ["Ce", "2e", 0.1684, 0.25, 0.7209], ["Se", "2e", 0.0941, 0.25, 0.3719], ["Se", "2e", 0.599, 0.25, 0.3375], ["Se", "2e", 0.8011, 0.25, 0.0214]], "relaxed_in": "r²SCAN+rVV10", "starting_structure": "a calculated one from the Alexandria database"}, "values": {"filled_shells": {"Pb 6s": {"electrons_per_atom": 1.9, "centre_eV": -7.66, "lower_mark_eV": -9.7, "upper_mark_eV": -1.7}, "Pb 6p": {"electrons_per_atom": 1.6, "centre_eV": null, "lower_mark_eV": null, "upper_mark_eV": -2.2}, "Ce 5d": {"electrons_per_atom": 1.7, "centre_eV": null, "lower_mark_eV": null, "upper_mark_eV": -1.6}, "Ce 4f": {"electrons_per_atom": 1.2, "centre_eV": -0.22, "lower_mark_eV": -1.9, "upper_mark_eV": 0.0}, "Se 4p": {"electrons_per_atom": 4.7, "centre_eV": -2.57, "lower_mark_eV": -4.1, "upper_mark_eV": -1.3}}, "shares_within_0.3_eV_of_the_valence_band_top_percent": {"Ce 4f": 96, "Se 4p": 3, "Ce 5d": 1}, "shares_within_0.3_eV_of_the_conduction_band_bottom_percent": {"Ce 4f": 94, "Ce 5d": 2, "Se 4p": 2, "Pb 6p": 1, "the rest": 1}, "shares_of_the_highest_filled_state_percent": {"Ce 4f": 94, "Se 4p": 5, "Ce 5d": 1}, "shares_of_the_lowest_empty_state_percent": {"Ce 4f": 90, "Ce 5d": 4, "Pb 6p": 3, "Se 4p": 1, "the rest": 2}}, "ground_state": {"method": "r²SCAN+rVV10", "program": "our DFT code", "energy_above_hull_meV_per_atom": 65, "magnetic_order": "antiferromagnetic", "kind_of_order_is_decided_in_this_method": false}, "notes_on_the_results": {"notes": ["Part of Pb 6p lies far down, among the s bands, which pull its lower mark down to −12.1 eV, and can pull its centre too, which comes out at −4.28 eV, so neither is given as a value.", "Part of Ce 5d lies far down, among the s bands, which pull its lower mark down to −11.5 eV, and can pull its centre too, which comes out at −3.62 eV, so neither is given as a value.", "The remaining notes are on the crystal's structure and ground state.", "The magnetic order is undecided, since the states that were compared may fill their orbitals differently.", "In its magnetic order, a distortion shifts atoms by up to 0.02 Å, which is averaged out in the structure that is given.", "Beside the open 4f shell of trivalent Ce, the gap in r²SCAN+rVV10 usually opens at the 4f levels, and one of this size was typically a third of HSE06's in our tests."]}, "run_times": {"this_property": ["Our DFT code, r²SCAN+rVV10 single point with density of states (24 atoms, 4×4×4 k-mesh, 7×7×7 k-mesh for the density of states, spin-polarised): 19 min on 16 vCPUs (Intel Xeon)."]}}